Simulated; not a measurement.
{"formula": "NiPtCu3", "space_group": "Pnma", "property": "a calculation that gave no result", "of": {"calculation": "magnetocrystalline anisotropy", "settings": {"functional": "r2SCAN", "self-consistent": false}}, "method": {"name": "magnetocrystalline anisotropy, for the crystal as relaxed in r²SCAN", "program": "dft"}, "caution": "The crystal's structure or ground state is in some doubt; see the notes after the results.", "structure": {"cell": {"a": 5.16, "b": 3.648, "c": 12.871}, "sites": [["Ni", "4c", 0.1174, 0.25, 0.0464], ["Pt", "4c", 0.1277, 0.25, 0.6487], ["Cu", "4c", 0.1231, 0.25, 0.2482], ["Cu", "4c", 0.1262, 0.25, 0.8532], ["Cu", "4c", 0.1325, 0.25, 0.4502]], "relaxed_in": "r²SCAN", "starting_structure": "a calculated one from the Alexandria database"}, "ground_state": {"method": "r²SCAN", "program": "dft", "energy_above_hull_meV_per_atom": 57, "magnetic_order": "ferromagnetic", "kind_of_order_is_decided_in_this_method": false}, "notes_on_the_results": {"notes": ["The anisotropy is not settled, since spin–orbit coupling cants the spins or mixes the levels too strongly for second variation to hold. Second variation gives K = 0.0027 MJ/m³, which isn't given as a value. Spin–orbit coupling is added to the collinear state by second variation. In r²SCAN the spin moments within atomic spheres are Ni 0.51, Pt 0.03 μB. The net spin moment gives μ₀M = 0.10 T. The finest k-mesh has 5,670 points, with 137 empty bands and a smearing of 0.1 eV.", "The remaining notes are on the crystal's structure and ground state.", "The magnetic order is undecided, since the lowest states are too close to rank with confidence. DFT often gives a metal weak moments that the real one lacks, so this one's may not be real."]}, "run_times": {"this_calculation": ["r²SCAN single point with force-theorem magnetic anisotropy, 2 runs (20 atoms, 210 k-points, spin-polarised): 96 s and 5.0 min (1,680-point k-mesh for the non-self-consistent bands) on 16 vCPUs (AMD EPYC).", "r²SCAN single point with force-theorem magnetic anisotropy (20 atoms, 210 k-points, 5,670-point k-mesh for the non-self-consistent bands, spin-polarised): 6.7 min on 32 vCPUs (AMD EPYC).", "pymatgen, Ewald sums of magnetic dipoles: 1 s on 4 vCPUs (AMD EPYC).", "Together these used 5.4 vCPU-hours."]}}